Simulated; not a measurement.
{"formula": "NaSbS2", "space_group": "C2/c", "property": "the gap in a hybrid that is tuned to an exact condition in this crystal", "method": {"name": "an optimally tuned hybrid, starting from the crystal as relaxed in r²SCAN", "program": "Our DFT code; Quantum ESPRESSO 7.5 and the patched development version 8.0dev_s227 for the tuning; Wannier90 4.0.3", "run_in": "an optimally tuned hybrid with spin–orbit coupling", "in_general": "It is a PBE-based variant of Wing et al.'s hybrid (arXiv:2012.03278). Exact exchange has a share 1/ε∞ at long range. At short range it is tuned until removing an electron from a valence Wannier function costs its level's depth. Elements beyond Ni bring spin–orbit coupling. On 16 simple solids' measured cells, ours missed measured gaps by 0.13 eV on average, 0.4 at worst, allowing for omitted zero-point motion. Quantum ESPRESSO gives the energies, Wannier90 the function, pydefect the images' term and our DFT code the bands. Our own scripts find the share and the function's level and spread, and take spin–orbit coupling and off-mesh edges from a simpler hybrid.", "caveats": ["With r²SCAN's permittivity in place of a hybrid's, this version's gaps lay 0.1 eV under the published method's on average in 16 solids, and 0.3 eV under at most.", "It was published in P-1, but has C2/c within 0.1 Å."]}, "notes": ["The crystal as relaxed in r²SCAN was calculated, with no atom moved, in a hybrid based on PBE whose share of exact exchange changes smoothly with the distance between electrons, from one value to another, and is half-way at 1.3 Å. That distance, set by a range parameter of 0.2 per bohr, is held fixed. Quantum ESPRESSO and Wannier90 tuned the share, and our DFT code gave the bands.", "The share at short range was tuned on a Wannier function of the topmost isolated valence bands (6 per formula unit), the one whose mean level was highest in a first trial. Its centre is at S, and its spread is 2.00 Å²."], "caution": "Some of these results are doubtful; see the notes after them.", "values": {"band_gap_by_the_optimally_tuned_hybrid_in_eV": 1.77, "excess_of_the_least_direct_gap_over_the_band_gap_by_the_optimally_tuned_hybrid_in_eV": 0, "tuned_share_of_exact_exchange_at_short_range_in_%": 26.7, "spread_of_the_Wannier_function_that_it's_tuned_on_in_Å²": 2.0}, "structure": {"cell": {"a": 8.285, "b": 8.328, "c": 6.863, "beta": 124.58}, "sites": [["Na", "4e", 0, 0.1343, 0.25], ["Sb", "4e", 0, 0.6015, 0.25], ["S", "8f", 0.2213, 0.4114, 0.2407]], "relaxed_in": "r²SCAN", "starting_structure": "a measured one from the Crystallography Open Database"}, "notes_on_the_results": {"notes": ["At long range the share is 14.6%, the inverse of the electronic permittivity, which by perturbation theory in r²SCAN is 6.84, the mean of the principal values 5.74, 5.91 and 8.88. One share is a rough description of screening that differs so much by direction.", "In exact theory, taking an electron out of the highest filled level costs just that level's depth. A solid's bands are too spread out to show whether a hybrid obeys this, so it is asked of the function. In a cell of 40 atoms, with 0.31 eV added for the hole's periodic images, taking the electron out cost 0.02 eV more than the depth at a share of 26%, and 0.07 eV less than the depth at a share of 30%. A straight line through those gives the tuned share, 26.7%. An error of a tenth in the images' term would move that by 1.5 points.", "Band gap in the tuned hybrid, with spin–orbit coupling: 1.77 eV, direct, at the zone-boundary point k = (0, 1, 0). Without the coupling the band gap is 1.84 eV, and indirect. The change that the coupling makes was found on a coarser k-mesh. Here k is in the reciprocal axes of the conventional cell."]}, "run_times": {"this_calculation": ["Our DFT code, r²SCAN DFPT permittivity and Born charges with their ground state (8 atoms, 150 k-points, 448-point k-mesh for the density and further k-points of its own for the field's response): 2.5 min on 16 vCPUs (AMD EPYC).", "pydefect, image-charge correction: 2 s on 4 vCPUs (AMD EPYC).", "Our DFT code, PBE-based global hybrid single point with band energies, 2 runs (8 atoms, bands at 5 k-points): 41 s (36 k-points) and 1.9 min (100 k-points) on 16 vCPUs (Intel Xeon).", "Our DFT code, range-separated hybrid single point, 2 runs (8 atoms): 26 s (36 k-points) and 85 s (100 k-points) on 16 vCPUs (Intel Xeon).", "Our DFT code, r²SCAN+SOC single point with band energies (8 atoms, 36 k-points, with a search for the band edges over many further k-points): 9 s on 16 vCPUs (AMD EPYC).", "Our DFT code, PBE-based global hybrid+SOC single point with band energies (8 atoms, 36 k-points, bands at 2 k-points): 4.0 min on 16 vCPUs (Intel Xeon)."]}}